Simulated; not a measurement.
{"formula": "Cr2(SO4)3", "space_group": "R-3", "property": "refractive index and optical absorption", "method": {"name": "r²SCAN+U by independent particles, moved to HSE06's gap, without excitons, local fields, phonons or spin–orbit coupling", "program": "dft", "known_error": "We have no test on magnets, and in our tests on 54 other crystals with direct gaps over 1.2 eV, it missed the refractive index measured below the gap by 3% on average."}, "notes": ["In a magnet one shift for all transitions is crude, and those within an ion's own shell, which colour many such crystals, are missing.", "The onsets share the error of HSE06's gap. In our tests on 44 magnetic insulators of 3d metals, HSE06 missed the measured gap, mostly an edge of absorption, by 0.7 eV on average, and was usually too wide.", "Coordinates of k are in the reciprocal axes of the conventional cell.", "The remaining notes are on the crystal's structure and ground state.", "In our tests on oxides, the gap in r²SCAN with a U missed measured ones by 0.5 eV on average, and was about as often too wide as too narrow.", "r²SCAN+U can choose the wrong magnetic order, or give one to a crystal that really has none."], "values": {"refractive_index_at_long_wavelengths": 1.72, "electronic_permittivity": 2.95, "refractive_index_at_589_nm": 1.74, "refractive_index_at_589_nm_by_polarisation": {"across c": 1.75, "along c": 1.74}, "birefringence_at_long_wavelengths": 0.002, "birefringence_at_589_nm": 0.002, "abbe_number": 38, "onset_of_direct_absorption_at_1_per_μm_eV": 4.87, "onset_above_band_gap_eV": 0.07, "onset_of_direct_absorption_at_10_per_μm_eV": 5.03, "direct_absorption_at_589_nm_per_μm": 0, "efficiency_of_an_ideal_solar_cell_0.5_μm_thick_by_direct_absorption_percent": 0.0}, "structure": {"cell": {"a": 8.139, "c": 22.098}, "sites": [["Cr", "6c", 0, 0, 0.1439], ["Cr", "6c", 0, 0, 0.3484], ["S", "18f", 0.0023, 0.2907, 0.7493], ["O", "18f", 0.0086, 0.8022, 0.1926], ["O", "18f", 0.0373, 0.2071, 0.0889], ["O", "18f", 0.0865, 0.2268, 0.7018], ["O", "18f", 0.0869, 0.2293, 0.4]], "relaxed_in": "r²SCAN+U (U = 1 eV on Cr)", "starting_structure": "a measured one from the Crystallography Open Database"}, "ground_state": {"method": "r²SCAN+U", "program": "dft", "energy_above_hull_meV_per_atom": 0, "magnetic_order": "antiferromagnetic"}, "notes_on_the_results": {"notes": ["Every transition is moved up by 1.57 eV, which makes the least direct gap 4.87 eV, as in HSE06. The band gap in HSE06 is 4.80 eV, and without phonons nothing is absorbed between the two.", "The transition across r²SCAN+U's least direct gap, at a point near k = (0.02, 0.28, 0.45), is weak: its Kane energy 2|p|²/m is 0.03 eV, as a mean over polarisations (0.04 across c and 0.00 along c). No transition at that point up to 3.0 eV higher has a mean Kane energy of 1 eV.", "Some polarisation reaches 1 per μm at 4.87 eV, and at 4.96 eV all of them do, a spread of 0.09 eV. By axis, it is first reached at 4.87 eV across c and 4.96 eV along c.", "Up to 12 eV, the mean ε₂, smoothed, has peaks of 1.2 at 5.6 eV, 2.0 at 6.3 eV, 2.3 at 7.1 eV and 1.7 at 9.2 eV."]}, "run_times": {"this_property": ["HSE06 single point with band energies (34 atoms, 16 k-points, bands at 2 k-points, spin-polarised): 79 s on 16 vCPUs (AMD EPYC).", "r²SCAN+U single point with independent-particle optics, 2 runs (34 atoms, 98 k-points, spin-polarised): 65 s (1 k-point for the optics, 72 empty bands) and 14 min (115 empty bands) on 16 vCPUs (AMD EPYC).", "Together these used 4.4 vCPU-hours."]}}